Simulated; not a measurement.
{"formula": "Ca2P2O7", "space_group": "C2/m", "property": "electronic permittivity and Born charges", "method": {"name": "HSE06 perturbation theory, with the ions held, on the structure from r²SCAN", "program": "dft", "known_error": "In our tests of HSE06 on 19 crystals without moments, the electronic permittivity was typically 2% from the measured one, and at worst 35% too low."}, "notes": ["The indices and the reflectance, at normal incidence, hold well below the gap and above the vibrations, and the polarisability is by Clausius and Mossotti's relation. A single permittivity is a mean over directions, and the single index and the reflectance follow from the mean electronic permittivity. The principal indices are listed lowest first, and the birefringence is their spread.", "Tensors have x along a and y in the plane of a and b, and a Born tensor is that of the atom at its site's listed position, with a row for each direction of the field. An element's sites are numbered in the structure's order.", "The structure's stability wasn't tested in HSE06.", "The remaining notes are on the crystal's structure and ground state.", "The gap in r²SCAN is typically 20 to 30% too narrow, by our tests."], "caution": "The crystal's structure or ground state is in some doubt; see the notes after the results.", "values": {"electronic_permittivity": 2.56, "refractive_index": 1.6, "principal_refractive_indices": [1.587, 1.597, 1.614], "birefringence": 0.027, "reflectance_below_the_gap": 0.053, "electronic_polarisability_Å3_per_formula_unit": 11.7, "electronic_permittivity_tensor": [[2.6, 0, 0.02], [0, 2.55, 0], [0.02, 0, 2.52]], "born_charges_e": [{"site": "Ca", "mean": 2.45, "tensor": [[2.44, 0, 0.1], [0, 2.55, 0], [0.1, 0, 2.36]]}, {"site": "P", "mean": 3.74, "tensor": [[4.14, 0, -0.11], [0, 3.43, 0], [-0.14, 0, 3.65]]}, {"site": "O1", "mean": -2.01, "tensor": [[-3.96, 0, 0.79], [0, -0.91, 0], [0.77, 0, -1.16]]}, {"site": "O2", "mean": -1.74, "tensor": [[-1.6, 0, -0.68], [0, -1.41, 0], [-0.55, 0, -2.21]]}, {"site": "O3", "mean": -1.72, "tensor": [[-1.5, -0.12, 0.15], [-0.01, -2.06, 0.63], [0.1, 0.66, -1.61]]}]}, "measured": ["Measured on Ca2P2O7 (phase not stated): refractive index 1.585 (at 589 nm)."], "structure": {"cell": {"a": 6.875, "b": 9.127, "c": 4.659, "beta": 100.85}, "sites": [["Ca", "4g", 0, 0.3083, 0], ["P", "4i", 0.214, 0, 0.413], ["O", "2c", 0, 0, 0.5], ["O", "4i", 0.3599, 0, 0.7012], ["O", "8j", 0.2263, 0.1388, 0.2355]], "relaxed_in": "r²SCAN", "starting_structure": "a calculated one from the Open Quantum Materials Database"}, "ground_state": {"method": "r²SCAN", "program": "dft", "energy_above_hull_meV_per_atom": 21, "magnetic_order": "none"}, "notes_on_the_results": {"notes": ["The remaining notes are on the crystal's structure and ground state.", "The crystal's relaxation began in space group Cm with 11 atoms in the primitive cell, and ended within 0.03 Å of the higher symmetry of space group C2/m.", "The crystal lies 21 meV per atom above another structure of this formula, in space group P4_1."]}, "run_times": {"this_property": ["HSE06 single point (11 atoms, 24 k-points): 5 s on 16 vCPUs (AMD EPYC).", "HSE06 DFPT permittivity and Born charges with their ground state (11 atoms, 24 k-points, further k-points of its own for the field's response): 54 s on 16 vCPUs (Intel Xeon).", "Together these used 16 vCPU-minutes."]}}